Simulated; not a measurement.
{"formula": "MgCd", "space_group": "Pmma", "property": "surface energy and work function", "of": {"face": "(0 0 1)", "termination": "Mg, with Cd at 0.72 Å beneath it as cut"}, "method": {"name": "r²SCAN on a slab", "program": "dft", "known_error": "In our r²SCAN tests, work functions were 0.2 eV too low on average and up to 0.7 (37 faces of 16 crystals), and five elements' mean surface energies within 21% of measurement; compounds' are untested."}, "notes": ["The surface stress is rough: in our test on one face of a metal, it went from 0.8 to 1.9 N/m with the mesh and the thickness.", "The cut breaks 25.1 Mg–Cd (3.09 Å) and 12.6 Mg–Mg (3.13 Å) bonds per nm², for the two new faces together.", "The slab is bare and stoichiometric. A learned potential (PET-OMat) chose its cut and starting positions, from which r²SCAN relaxed it. A reconstruction may have been missed, and no other thickness was tried."], "caution": "The crystal's structure or ground state is in some doubt; see the notes after the results.", "structure": {"cell": {"a": 4.953, "b": 3.213, "c": 5.248}, "sites": [["Mg", "2e", 0.25, 0, 0.1828], ["Cd", "2f", 0.25, 0.5, 0.6796]], "relaxed_in": "r²SCAN", "starting_structure": "a measured one from the Crystallography Open Database", "slab": {"atoms": 12, "thickness_A": 15.7, "surface_cell": {"a": 3.21, "b": 4.95, "gamma": 90.0}}}, "values": {"surface_energy_J_per_m2": 0.63, "work_function_eV": 3.72, "tensile_surface_stress_averaged_over_directions_N_per_m": 0.6, "outer_atoms_move_out_from_slab_middle_A": {"Mg": -0.2}}, "ground_state": {"method": "r²SCAN", "program": "dft", "energy_above_hull_meV_per_atom": 0, "magnetic_order": "none"}, "notes_on_the_results": {"notes": ["Another cut of this face gives 0.64 J/m².", "The remaining notes are on the crystal's structure and ground state.", "Only estimates put some other structures of this formula higher, so one may still be lower. They rest on stored DFT results in the DFT code's r²SCAN."]}, "run_times": {"this_property": ["The learned potential PET-OMat, first guess at the structure, which DFT may not use (4 atoms): 11 s on 4 vCPUs (Intel Xeon).", "The learned potential PET-OMat, screening and relaxations of candidate slabs, 3 runs (at most 112 atoms): from 26 s (1 face) to 74 s (12 faces) on 16 vCPUs, summing to 2.2 min.", "r²SCAN relaxation in a fixed cell (12 atoms, 84 k-points, cell with vacuum, 4 steps): 31 s on 4 vCPUs (Intel Xeon 6975P-C).", "r²SCAN single point, 3 runs: from 12 s (4 atoms, 2,618 k-points) to 54 s (12 atoms, 187 k-points, cell with vacuum) on 4 vCPUs (Intel Xeon), summing to 92 s.", "r²SCAN relaxation in a fixed cell, 4 runs (cell with vacuum): from 17 s (12 atoms, 96 k-points, 5 steps) to 22 s (12 atoms, 96 k-points, 4 steps) on 16 vCPUs, summing to 75 s.", "r²SCAN single point, 4 runs (cell with vacuum): from 13 s (12 atoms, 187 k-points) to 30 s (16 atoms, 136 k-points) on 16 vCPUs (AMD EPYC), summing to 80 s.", "r²SCAN single point (4 atoms, 2,448 k-points): 34 s on 4 vCPUs (AMD EPYC).", "Together these used 89 vCPU-minutes.", "These runs were for 5 cuts of its faces together."]}}